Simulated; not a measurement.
{"fragment": "Si", "formula": "Si", "face": "NiSi(010)", "about": "Part of a network of reactions for the thermal atomic layer deposition of NiSi on itself. The slab was cut from the crystal at rev-vdW-DF2's lattice (a = 5.156, b = 3.364, c = 5.600 Å), and is 6.7 Å thick, with its lowest 40% of atoms held and Ni and Si outermost. In rev-vdW-DF2 its surface energy is 16% above that of the lowest face that was tried, (111), at chemical potentials midway between those of the film's equilibria with its two neighbouring solids. In rev-vdW-DF2's tests of this slab with Cl, CO and an adatom, a finer k-mesh than the energies' moved an energy of adsorption by up to 0.01 eV (0.9%), a wider cell (where the site was the same) by 0.05 eV (3.9%), and more held layers by 0.03 eV (2.3%), where the percentages are of those energies' mean size. Large adsorbates in the wide cell also shift the top atoms sideways, by up to 0.5 Å, which those tests don't cover. ", "method": "Plane-wave PAW DFT. rev-vdW-DF2 made the structures and vibrations, from starts that learned potentials proposed, and r²SCAN+rVV10, optB88-vdW and RPBE are single points on those structures. optB88-vdW is close kin to rev-vdW-DF2, so their agreement shows little, and RPBE has no dispersion, so it binds large fragments too weakly. A star marks what is adsorbed. Each fragment is alone in its cell on a clean face, where a film that grows is crowded and rough. Energies are electronic, with no zero-point energy unless they say so. The slab is Ni40Si40, with its lowest 32 atoms held, in a cell of 1.16 nm² by 20 Å, with a dipole correction. Its k-mesh is 2×2 shifted for structures and 3×3 shifted for energies, which are extrapolated from a Gaussian smearing of 0.2 eV. Each energy had a search for lower electronic states. rev-vdW-DF2's also tested for a magnet, and the other methods have spin only where it found one. Free molecules and solids were relaxed in rev-vdW-DF2 too, in cells and meshes of their own, and each method has one cutoff for them and the slab. Atoms count as bonded within 1.22 times the sum of their covalent radii plus 0.1 Å, and hollows of different stacking aren't told apart. Wavenumbers are with the slab held still, so by the reduced mass the stretch of a bond to one of its atoms is too low, by up to about half where that atom is much the lighter.", "search": "The learned potential PET-MAD relaxed 32 starts, which were made by docking it at random sites. Another learned potential relaxed 48 more starts. DFT relaxed 3 of the proposed structures.", "known_errors": ["Against 9 binding energies of H, O and small molecules on Ru, Rh and Ir, derived from measurements, the mean absolute error was 0.33 eV (29% of the mean size) in rev-vdW-DF2, 0.49 (43%) in r²SCAN+rVV10, 0.33 (29%) in optB88-vdW and 0.29 (25%) in RPBE. In rev-vdW-DF2, all of them were too strong. RPBE's error is mostly that of NH₃ and two alkanes, which it binds too weakly or not at all. In rev-vdW-DF2, 7 differences between them of over 0.2 eV (0.61 on average) were 25% off, and 100% had the right sign. So rev-vdW-DF2 missed our pass mark (0.2 eV and 25%, with differences under 50% off and 85% right in sign). Trends between faces are barely tested. No measured case had a halogen, a precursor or a large ligand, or was on Mo or a compound.", "No measured case had B, Si, P, a bare cluster or a C–C scission, and the error in an energy of formation grows with each atom.", "A random 75 early fragments were searched again, about three times as hard and from another seed. In rev-vdW-DF2 that found a state over 0.1 eV lower (3% of a mean formation energy) in 6 of them, by at most 0.8 eV. The larger ones among them had had about 50 to 65 starts on PET-MAD, where later ones have 112."], "formation_energy_eV": {"reaction": "SiH4(g) → Si* + 2 H2(g)", "rev-vdW-DF2": -0.5, "r²SCAN+rVV10": -0.5, "optB88-vdW": -0.34, "RPBE": -0.27, "range": "0.23 eV, 57% of their mean size (0.16 eV without RPBE)", "signs": "agree"}, "in_rev-vdW-DF2": {"bonded": "Si to 2 Ni and 3 Si", "bonds_to_the_slab_Å": {"Si1–Ni(s)": [2.26, 2.79], "Si1–Si(s)": [2.34, 2.4, 2.77]}, "bader_charge_e": 0.29, "work_function_eV": {"clean": 5.01, "with_it": 4.93}, "d_band_centre_of_the_bonded_atoms_when_clean_eV": -1.77, "largest_move_of_a_slab_atom_Å": 0.25, "wavenumbers_cm-1": "186 225 293", "poses_and_their_eV_above_it_on_the_structures_mesh": [["Si to 2 Ni and 3 Si", 0.0], ["Si to 1 Ni and 2 Si", 0.1]], "structure_Å": "Si1 0.00 0.00 0.92; Si(s) -1.00 0.26 -1.64; Si(s) 2.14 -0.44 0.07; Si(s) -0.12 2.25 0.08; Ni(s) -2.28 1.25 -0.08; Ni(s) -1.60 -1.30 0.00"}, "run_times": ["a search for a fragment's poses with the learned potential PET-MAD (81 atoms): 32 s on 16 vCPUs (AMD EPYC).", "relaxations with a learned potential, and not DFT (81 atoms): 4 s on one shared H100.", "rev-vdW-DF2 relaxation of a slab, 4 runs (80 to 81 atoms): 40 to 122 s each on 16 vCPUs (AMD EPYC, Intel Xeon).", "rev-vdW-DF2 single point on a slab, with a search for lower electronic states, 3 runs (80 to 81 atoms): 25 to 252 s each on 16 vCPUs (AMD EPYC, Intel Xeon).", "r²SCAN+rVV10 single point on a slab, with a search for lower electronic states, 2 runs (80 to 81 atoms): 133 to 361 s each on 16 vCPUs (AMD EPYC, Intel Xeon).", "optB88-vdW single point on a slab, with a search for lower electronic states, 2 runs (80 to 81 atoms): 36 to 42 s each on 16 vCPUs (AMD EPYC).", "RPBE single point on a slab, with a search for lower electronic states, 2 runs (80 to 81 atoms): 28 to 29 s each on 16 vCPUs (AMD EPYC).", "rev-vdW-DF2 force constants of an adsorbate by finite differences in the DFT code (81 atoms): 59 s on 16 vCPUs (AMD EPYC)."]}